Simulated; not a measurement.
{"formula": "MgZn4S5", "space_group": "P3m1", "property": "point defect", "of": {"defect": "interstitial S"}, "method": {"name": "r²SCAN supercell at one k-point, searched from several starting structures in PBEsol, corrected for its size, and set against HSE06's band edges", "program": "VASP 6.6.1, with our DFT code for the band edges and the permittivity, and pydefect 0.10.1 for the correction", "known_error": "This sort of defect wasn't checked systematically, but donors' levels deeper than 0.1 eV were 0.4 eV from measured ones on average, and anion vacancies' 0.6 eV; formation energies were 0.5 eV off for Schottky and Frenkel pairs, nearly all in halides, and a like calculation of neutral oxygen vacancies was 0.8 eV off."}, "notes": ["Charges from +2 to −2 were calculated, in a supercell of 180 atoms whose images lie 11.5 Å apart. There, at one mean-value k-point, away from Γ, VASP relaxed 17 defect structures with PBEsol, and then, with r²SCAN, the best at each charge that the defect held. A relaxation stops, often at its first step in the second functional, once it is predicted to gain under 4 meV more in the first or 8 meV in the second, and that gain is counted. One that runs out of steps may have up to 50 meV left. The size correction (after Kumagai and Oba) uses a static permittivity of 8.0 to 8.2 by axis.", "Each charge's spin was chosen at a k-point that splits degenerate levels, and in PBEsol unless another came close there, so a higher one may be the true one. Only its likeliest places were calculated, so a lower one may have been missed. Only the nearest neighbours are listed, so longer bonds may be left out.", "The remaining notes are on the crystal's structure and ground state.", "The gap in r²SCAN is typically 20 to 30% too narrow, by our tests."], "caution": "Some of these results are doubtful; see the notes after them.", "values": {"stable_charges": null, "transition_levels": null, "formation_energy_with_fermi_level_at_valence_band_top_eV": null, "formation_energy_with_fermi_level_in_mid_gap_eV": null}, "structure": {"cell": {"a": 3.844, "c": 31.549}, "sites": [["Mg", "1a", 0, 0, 0], ["Mg", "1a", 0, 0, 0.2048], ["Zn", "1a", 0, 0, 0.4055], ["Zn", "1a", 0, 0, 0.6023], ["Zn", "1a", 0, 0, 0.7991], ["Zn", "1b", "1/3", "2/3", 0.1022], ["Zn", "1b", "1/3", "2/3", 0.3071], ["Zn", "1b", "1/3", "2/3", 0.5039], ["Zn", "1b", "1/3", "2/3", 0.7007], ["Zn", "1b", "1/3", "2/3", 0.8974], ["S", "1a", 0, 0, 0.1269], ["S", "1a", 0, 0, 0.3313], ["S", "1a", 0, 0, 0.5281], ["S", "1a", 0, 0, 0.725], ["S", "1a", 0, 0, 0.9221], ["S", "1b", "1/3", "2/3", 0.0283], ["S", "1b", "1/3", "2/3", 0.2331], ["S", "1b", "1/3", "2/3", 0.4297], ["S", "1b", "1/3", "2/3", 0.6266], ["S", "1b", "1/3", "2/3", 0.8233]], "relaxed_in": "r²SCAN", "starting_structure": "a calculated one from the Alexandria database"}, "ground_state": {"method": "r²SCAN", "program": "our DFT code", "energy_above_hull_meV_per_atom": 18, "magnetic_order": "none"}, "notes_on_the_results": {"notes": ["The band edges are HSE06's, by our DFT code, 3.5 eV apart. Aligned by the mean electrostatic potential, HSE06's valence-band top lies 0.46 eV below r²SCAN's, and its conduction-band bottom 0.18 eV above r²SCAN's, whose gap is 2.81 eV with the supercell's settings. Unless it is said below, a deep level stays put while those edges move, so its depth changes by that edge's shift.", "The defect's levels aren't settled, since at a charge of −2 a run didn't finish or didn't settle.", "The study goes on without counting those runs of the defect, so none of the numbers below is settled. As the Fermi level rises through the gap, the defect's charge goes from +1 to 0, then −2. (+1/0) lies 0.44 eV above the valence-band top and 3.01 eV below the conduction-band bottom. (0/−2) lies 2.93 eV above the valence-band top and 0.52 eV below the conduction-band bottom. It takes more than one electron at once (negative U), and there the charge −1 lies 0.59 eV higher with its hole self-trapped (and its self-interaction taken out).", "At a charge of −2, it has 3 Mg at 2.36 to 2.42 Å, 2 Zn at 2.53 to 2.60 Å and 1 S at 2.86 Å. At a charge of 0, it has 1 S at 2.09 Å, 1 Zn at 2.25 Å and 1 Mg at 2.48 Å, and one S atom has moved 1.0 Å away from it. At a charge of +1, with one unpaired electron and 51% of the atoms' spin on one S, it has 1 S at 2.02 Å, and one Mg atom has moved 1.3 Å away from it.", "Formation energy, not settled: 1.59 eV with the Fermi level in mid-gap (1.15 eV at the valence-band top and 0.55 eV at the conduction-band bottom), under the conditions of growth that favour the defect most, with a chemical potential, counted from the element at 0 K, of 0.00 eV for S, in equilibrium with elemental S. Under the conditions that favour it least, it costs 1.96 eV more. These energies put the crystal 18 meV per atom above its competing phases of other formulas, which is within the functional's error, so it is taken as level with them, which narrows the chemical potentials' range or fixes them.", "At a charge of +1 the defect can capture an electron from the conduction-band bottom, which frees 3.01 eV. Its luminescence isn't settled, since its levels aren't, so these numbers are only for information. The atoms then rearrange, by 19.2 amu^½ Å in mass-weighted distance, and give 1.02 eV to phonons, so the emission peaks at 1.99 eV. Of that relaxation, 0.03 eV is the correction for the cell's size, mostly for the ions' polarisation beyond it. The motion and its forces are only those within the cell. An atom moves by 1.5 Å or more, so that distance is too long if a like site lies nearer. By the forces that set off that motion, the phonons' mean energy is 24 meV, and so the Huang–Rhys factor is 43. That makes the band 0.37 eV wide at half its height in the cold, and 0.56 eV at 300 K. The two states' parabolas cross 0.96 eV up, which is the classical barrier to capture without light. Any error in HSE06's gap passes into these energies.", "At a charge of −2 at least one starting structure didn't settle, or rearranged the whole cell, and is left out. Not every starting structure settled in the search for a distortion that traps a hole at a charge of −2, so a lower state at a charge of −1 may have been missed."]}, "run_times": {"this_property": ["Our DFT code, r²SCAN single point (20 atoms, 36 k-points): 17 s on 4 vCPUs (AMD EPYC).", "Our DFT code, HSE06 single point (20 atoms, 36 k-points): 94 s on 16 vCPUs (AMD EPYC).", "Our DFT code, r²SCAN single point with band energies (20 atoms, 64 k-points, bands at 4 k-points): 37 s on 4 vCPUs (AMD EPYC).", "Our DFT code, r²SCAN DFPT Γ-point phonons, permittivity and Born charges with their ground state (20 atoms, 49 k-points, further k-points of its own for the field's response): 2.1 min on 16 vCPUs (AMD EPYC).", "pydefect, finite-size charge corrections, 27 runs: 3 to 14 s each on 4 vCPUs, summing to 2.2 min.", "Its runs, timed or not, include those on the perfect crystal, and any on an element, but not those behind its hull of competing phases."]}}